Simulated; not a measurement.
{"material": "amorphous Ge₄₇Te₅₃", "family": "selector and phase-change alloys", "design": {"base": "Ge", "second": "Te", "second_percent": 53, "third": null, "third_percent": 0, "fourth": null, "fourth_percent": 0}, "nominal_atomic_percent": {"Ge": 47.0, "Te": 53.0}, "method": "One cell of this glass, which learned potentials quenched from the melt and DFT then relaxed. One cell's values scatter about the glass's. The melts were cooled under a load, which was chosen to bring six trial glasses near their measured densities. So fast a quench leaves more disorder than a real glass has, and the composition may really crystallise or unmix. The cells were relaxed in r²SCAN+rVV10 at one k-point, without spin, first by VASP and then more tightly by our DFT code, which moved this cell's atoms by up to 0.47 Å. The density, the neighbours, the spectrum and HSE06's levels are our DFT code's, of the cells as it left them. The moduli, the formation energy and any dielectric constant are VASP's, of the cells as VASP had left them. A cell counts as relaxed if no force is over 0.15 eV/Å. A learned potential proposes how the ions follow a strain or a field, and directions in which it slides are pinned. That can leave one cell's modulus a fifth too high. The moduli are Voigt's averages, an upper bound. Neighbours are counted within 0.4 Å of the sum of their covalent radii but not across four-membered rings, and their means are over the atoms. The mean bond length averages each kind of bond's median. The formation energy is from the elements' crystals and molecules, whose runs had their own cutoff and k-meshes, with no correction. The electrons' responses are plain r²SCAN's. The spectrum is our DFT code's, of independent electrons on a 2×2×2 mesh, with the empty bands raised by HSE06's shift. Tauc's line is fitted where α is 100,000 to 400,000 per cm. The index is at 1550 nm, from that spectrum alone. The index leaves out the defects' absorption, below the Tauc gap or under 0.25 eV in r²SCAN. A nearly gapless cell's index can be a fifth from the others'. In plain r²SCAN this cell's gap is 0.35 eV at Γ, but 0.29 eV on the spectrum's mesh, so a gap at Γ overstates its band gap.", "check_against_measurements": {"summary": "Against measurements on chalcogenide films and glasses, this method's mean error, and its root-mean-square error in a change, were: density 3% low and 4% (32 cases, and 1 with no value); Young's modulus 14% low and 20% (32 cases); index 7% high and 11% (18 cases); dielectric constant κ 4% high and 24% (8 cases, and 2 with no value); Tauc gap 22% low and 29% (27 cases). Over amorphous materials of all sorts, they were 1% high and 2% for 50 bond lengths, and 1% high and 13% for 53 coordination numbers. Between like materials the Tauc gap did no better than predicting no change. There were too few cases to judge dielectric constant κ. No formation energy or thermal conductivity was compared. The check didn't have our DFT code's relaxation, spectra and levels, so the errors with those are untested.", "properties": {"density": {"bar": "met", "least_change_taken_as_resolved": "10%"}, "Young's modulus": {"bar": "missed, with an error in a change of 20%, against a bar of 13% and 44% for predicting no change", "least_change_taken_as_resolved": "22%"}, "refractive index": {"bar": "missed, with an error in a change of 11%, against a bar of 3.5% and 22% for predicting no change", "least_change_taken_as_resolved": "13%"}, "mean bond length": {"bar": "missed, with an error in a change of 2.7% among films, against a bar of 2% and 22% for predicting no change", "least_change_taken_as_resolved": "4%"}, "mean coordination number": {"bar": "missed, with an error in a change of 13% (15% among films), against a bar of 10% and 69% for predicting no change", "least_change_taken_as_resolved": "17%"}}, "failed": {"Tauc gap, between like materials": "an error in a change of 29%, against a bar of 9% and 24% for predicting no change"}}, "atoms_in_the_cell": {"Ge": 47, "Te": 53}, "density_g_per_cm3": 5.436, "youngs_modulus_gpa": null, "mean_coordination": 2.94, "mean_bond_length_angstrom": 2.716, "formation_energy_ev_per_atom": 0.062, "refractive_index": 4.542, "tauc_gap_ev": 0.516, "bulk_modulus_gpa": null, "shear_modulus_gpa": null, "hse06_gap_between_levels_at_gamma_ev": 0.573, "failures": ["It gave no response to a field. As VASP had left it, its gap in r²SCAN is under 0.25 eV on the spectrum's finer mesh, which is too narrow for a finite field, and its response is left out."], "structure_from_the_learned_potential": {"cubic_cell_side_angstrom": 14.474, "positions_angstrom": {"Ge": [[2.913, 1.306, 13.003], [12.181, 12.322, 8.668], [2.414, 6.973, 4.448], [6.256, 7.064, 10.829], [6.076, 12.779, 7.148], [0.166, 12.504, 4.259], [2.895, 7.951, 0.569], [5.277, 12.16, 3.718], [14.144, 8.944, 13.952], [12.992, 7.88, 4.485], [14.274, 4.672, 8.905], [5.944, 14.304, 2.477], [4.736, 5.584, 1.924], [13.473, 11.925, 10.885], [0.318, 5.876, 1.547], [11.29, 5.452, 14.268], [11.83, 0.318, 6.193], [8.806, 4.869, 14.015], [6.081, 9.146, 8.238], [6.816, 8.191, 14.278], [10.342, 10.462, 5.687], [7.157, 2.21, 5.381], [1.192, 1.752, 8.945], [13.454, 1.682, 12.349], [8.01, 9.019, 3.484], [14.261, 0.546, 1.613], [8.989, 12.432, 0.63], [9.166, 0.745, 5.248], [6.902, 4.827, 7.767], [3.957, 7.953, 7.816], [6.799, 4.222, 2.621], [4.93, 12.378, 9.289], [3.549, 4.742, 9.125], [2.26, 11.756, 0.764], [12.205, 4.04, 12.445], [5.493, 12.303, 13.281], [0.22, 8.435, 7.654], [12.022, 1.269, 2.558], [8.883, 11.996, 10.203], [10.871, 7.544, 3.07], [2.207, 14.114, 9.845], [11.18, 8.661, 11.481], [7.968, 1.514, 9.179], [9.578, 4.969, 10.109], [6.744, 1.12, 0.485], [11.67, 12.855, 12.305], [0.596, 1.444, 5.483]], "Te": [[10.836, 14.167, 10.201], [0.505, 8.255, 2.729], [10.472, 10.206, 8.931], [0.018, 13.736, 6.807], [0.699, 2.338, 14.38], [4.291, 13.815, 5.684], [2.475, 11.789, 8.703], [8.127, 6.853, 1.751], [13.087, 2.235, 8.77], [1.738, 0.366, 3.4], [6.595, 10.473, 6.06], [0.686, 6.447, 13.496], [11.587, 0.321, 14.053], [5.966, 4.407, 10.449], [8.296, 13.469, 3.479], [5.195, 2.159, 3.626], [4.724, 6.35, 13.826], [11.979, 13.349, 3.831], [8.496, 7.217, 12.317], [4.601, 5.846, 6.476], [0.827, 13.519, 11.971], [9.73, 3.24, 8.011], [6.1, 10.438, 10.557], [3.727, 13.89, 0.35], [2.308, 4.512, 2.586], [2.411, 9.294, 6.203], [14.113, 6.201, 6.201], [6.657, 11.096, 1.001], [12.491, 4.658, 1.98], [1.617, 3.486, 10.886], [12.244, 5.836, 10.456], [13.144, 10.155, 5.843], [5.835, 2.174, 7.609], [11.551, 8.053, 14.316], [2.825, 11.061, 3.169], [2.218, 2.962, 6.837], [12.777, 2.561, 4.912], [7.733, 14.079, 13.112], [5.007, 2.791, 13.985], [8.078, 4.617, 4.934], [2.978, 10.101, 13.384], [9.71, 3.07, 12.035], [13.937, 9.377, 11.236], [9.825, 10.988, 12.658], [4.569, 8.018, 2.988], [9.555, 7.836, 5.493], [14.218, 12.463, 0.757], [8.683, 2.62, 1.48], [8.485, 13.808, 7.483], [10.388, 10.226, 2.807], [7.931, 7.417, 8.665], [2.601, 7.18, 9.88], [4.667, 0.1, 10.709]]}}, "structure_relaxed_by_dft": {"cubic_cell_side_angstrom": 14.594, "positions_angstrom": {"Ge": [[3.091, 1.36, 13.111], [12.17, 12.556, 8.828], [2.509, 6.973, 4.609], [6.413, 7.091, 10.974], [6.07, 12.872, 7.185], [0.12, 12.552, 4.196], [2.978, 8.365, 0.458], [5.281, 12.252, 3.735], [14.257, 9.175, 14.045], [13.179, 7.991, 4.52], [14.343, 4.521, 8.873], [5.972, 14.438, 2.556], [4.78, 5.76, 1.931], [13.462, 12.116, 11.059], [0.46, 6.016, 1.598], [11.437, 5.457, 14.334], [11.986, 0.17, 6.306], [8.934, 4.782, 14.106], [6.138, 9.177, 8.329], [7.179, 8.385, 14.324], [10.471, 10.599, 5.671], [7.201, 2.248, 5.444], [1.137, 1.627, 9.024], [13.829, 2.022, 12.169], [8.123, 9.028, 3.546], [14.334, 0.602, 1.538], [8.955, 12.596, 0.604], [9.259, 0.798, 5.319], [6.979, 4.759, 7.906], [3.987, 8.001, 7.872], [6.812, 4.327, 2.641], [5.035, 12.486, 9.406], [3.547, 4.762, 9.089], [2.202, 11.955, 0.602], [12.412, 4.184, 12.437], [5.49, 12.391, 13.441], [0.261, 8.535, 7.721], [12.098, 1.214, 2.605], [8.914, 12.078, 10.371], [11.028, 7.593, 3.159], [2.178, 14.121, 9.961], [11.196, 8.746, 11.643], [7.997, 1.455, 9.238], [9.675, 4.925, 10.177], [6.753, 1.181, 0.554], [11.679, 12.998, 12.58], [0.603, 1.369, 5.47]], "Te": [[10.768, 14.267, 10.435], [0.652, 8.363, 2.836], [10.532, 10.396, 9.015], [0.036, 13.764, 6.78], [0.793, 2.352, 14.451], [4.241, 13.887, 5.711], [2.584, 11.845, 8.783], [8.252, 6.877, 1.753], [13.145, 2.023, 8.901], [1.709, 0.318, 3.332], [6.619, 10.528, 6.135], [0.972, 6.766, 13.718], [11.413, 0.196, 14.426], [5.928, 4.454, 10.52], [8.402, 13.721, 3.41], [5.24, 2.211, 3.681], [4.931, 6.746, 14.009], [12.061, 13.421, 3.861], [8.713, 7.074, 12.365], [4.571, 5.749, 6.678], [0.789, 13.631, 12.087], [9.712, 3.204, 8.006], [6.038, 10.418, 10.659], [3.767, 14.047, 0.326], [2.421, 4.528, 2.599], [2.495, 9.344, 6.192], [14.12, 6.315, 6.34], [6.596, 11.17, 1.03], [12.806, 4.687, 1.89], [1.378, 3.426, 11.0], [12.361, 5.857, 10.347], [13.273, 10.267, 5.898], [5.851, 2.14, 7.683], [11.732, 8.077, 14.438], [2.948, 11.07, 2.903], [2.092, 2.966, 6.945], [12.855, 2.473, 5.002], [7.691, 14.214, 13.281], [5.145, 2.908, 14.064], [8.013, 4.71, 4.967], [2.837, 10.36, 13.23], [9.965, 3.031, 12.132], [13.937, 9.535, 11.351], [9.892, 11.009, 12.828], [4.803, 7.883, 3.424], [9.728, 7.95, 5.57], [14.247, 12.625, 0.747], [8.693, 2.675, 1.594], [8.505, 13.892, 7.503], [10.496, 10.268, 2.81], [7.986, 7.438, 8.756], [2.54, 7.197, 9.859], [4.611, 0.118, 10.792]]}}, "structure_as_vasp_had_left_it": {"cubic_cell_side_angstrom": 14.604, "positions_angstrom": {"Ge": [[3.059, 1.321, 13.098], [12.268, 12.447, 8.764], [2.509, 7.049, 4.52], [6.334, 7.149, 10.959], [6.133, 12.912, 7.198], [0.139, 12.574, 4.218], [2.877, 8.134, 0.556], [5.311, 12.322, 3.777], [14.223, 9.044, 14.092], [13.147, 7.941, 4.534], [14.403, 4.605, 8.953], [5.964, 14.489, 2.545], [4.729, 5.652, 1.883], [13.592, 12.061, 11.0], [0.356, 5.962, 1.575], [11.355, 5.453, 14.362], [11.984, 0.191, 6.249], [8.841, 4.815, 14.083], [6.106, 9.21, 8.312], [6.893, 8.277, 14.348], [10.435, 10.571, 5.731], [7.216, 2.244, 5.469], [1.24, 1.74, 9.088], [13.631, 1.789, 12.416], [8.049, 8.975, 3.616], [14.394, 0.611, 1.588], [9.019, 12.606, 0.696], [9.287, 0.818, 5.296], [6.891, 4.847, 7.883], [3.972, 8.004, 7.841], [6.846, 4.367, 2.673], [5.077, 12.53, 9.413], [3.453, 4.781, 9.167], [2.278, 11.917, 0.701], [12.332, 4.096, 12.517], [5.578, 12.387, 13.444], [0.242, 8.545, 7.733], [12.152, 1.281, 2.635], [8.979, 12.107, 10.374], [10.978, 7.571, 3.184], [2.228, 14.185, 9.953], [11.203, 8.773, 11.683], [8.102, 1.499, 9.219], [9.669, 4.949, 10.09], [6.774, 1.193, 0.539], [11.809, 13.029, 12.451], [0.661, 1.379, 5.548]], "Te": [[10.894, 14.262, 10.299], [0.555, 8.355, 2.797], [10.544, 10.355, 9.04], [0.022, 13.772, 6.824], [0.783, 2.353, 14.464], [4.322, 13.972, 5.72], [2.631, 11.914, 8.747], [8.187, 6.864, 1.736], [13.262, 2.104, 8.903], [1.742, 0.308, 3.395], [6.586, 10.56, 6.098], [0.693, 6.558, 13.641], [11.736, 0.404, 14.167], [5.878, 4.491, 10.515], [8.391, 13.738, 3.428], [5.255, 2.246, 3.703], [4.699, 6.491, 13.946], [12.077, 13.434, 3.829], [8.594, 7.211, 12.426], [4.613, 5.859, 6.52], [0.875, 13.589, 12.091], [9.811, 3.235, 7.945], [6.088, 10.469, 10.652], [3.815, 14.014, 0.318], [2.335, 4.506, 2.652], [2.455, 9.373, 6.199], [14.166, 6.284, 6.36], [6.739, 11.175, 1.014], [12.677, 4.678, 1.941], [1.613, 3.532, 11.024], [12.361, 5.804, 10.43], [13.25, 10.241, 5.881], [5.9, 2.156, 7.726], [11.647, 8.082, 14.504], [2.931, 11.138, 3.067], [2.193, 3.022, 6.948], [12.929, 2.496, 4.997], [7.783, 14.231, 13.319], [5.125, 2.88, 14.048], [8.085, 4.69, 4.991], [3.012, 10.25, 13.448], [9.843, 3.062, 12.067], [13.963, 9.478, 11.373], [10.017, 11.097, 12.86], [4.631, 8.043, 3.019], [9.702, 7.918, 5.616], [14.335, 12.626, 0.777], [8.693, 2.723, 1.571], [8.575, 13.911, 7.494], [10.397, 10.255, 2.863], [7.954, 7.474, 8.77], [2.521, 7.25, 9.858], [4.67, 0.137, 10.812]]}}, "electronic_dielectric_constant": null, "notes_on_the_results": {"why_null": "Values of youngs_modulus_gpa, bulk_modulus_gpa and shear_modulus_gpa that aren't known to be sound are left out."}, "run_times": ["melt and quench on a learned NEP in LAMMPS, and an anneal on PET-MAD-S 1.6, 6 runs (100 atoms): 1,084 to 1,390 s each on 4 vCPUs (AMD EPYC, Intel Xeon).", "r²SCAN+rVV10 relaxation in our DFT code, 6 runs (100 atoms): 55 to 312 s each on 8 vCPUs (AMD EPYC, Intel Xeon).", "r²SCAN optical spectrum and HSE06 levels in our DFT code, 6 runs (100 atoms): 154 to 486 s each on 16 vCPUs (Intel Xeon)."]}